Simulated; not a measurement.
{"formula": "NaFe3(SO4)2(OH)6", "space_group": "C2", "property": "vacancy", "of": {"defect": "Na vacancy", "charge": 0}, "method": {"name": "r²SCAN+U (U = 2.5 eV on Fe) supercell, relaxed in a fixed cell", "program": "dft", "known_error": ""}, "notes": ["It is in an antiferromagnetic supercell of 104 atoms that repeats every 10.1 Å.", "In the compound the chemical potential of Na is at most its element's, and wherever it is lower, the vacancy costs less by as much.", "Only the neutral defect was calculated, though in a crystal with a gap a charged one may cost less.", "The remaining notes are on the crystal's structure and ground state.", "In our tests on oxides, the gap in r²SCAN with a U missed measured ones by 0.5 eV on average, and was about as often too wide as too narrow.", "r²SCAN+U can choose the wrong magnetic order, or give one to a crystal that really has none."], "caution": "The crystal's structure or ground state is in some doubt; see the notes after the results.", "values": {"formation_energy_with_its_atom_put_in_its_element_eV": 5.2, "element_as": "bcc Na (space group Im-3m)", "change_of_net_moment_muB": 1.0}, "structure": {"cell": {"a": 11.782, "b": 7.344, "c": 6.936, "beta": 121.2}, "sites": [["Na", "2a", 0, 0, 0], ["Fe", "2b", 0, 0.9812, 0.5], ["Fe", "4c", 0.249, 0.7322, 0.9998], ["H", "4c", 0.012, 0.688, 0.6936], ["H", "4c", 0.0126, 0.2781, 0.6919], ["H", "4c", 0.1931, 0.4824, 0.7183], ["S", "4c", 0.1868, 0.4819, 0.3141], ["O", "4c", 0.069, 0.1704, 0.7434], ["O", "4c", 0.07, 0.7944, 0.7421], ["O", "4c", 0.098, 0.4828, 0.4036], ["O", "4c", 0.1613, 0.3165, 0.1744], ["O", "4c", 0.1615, 0.6471, 0.1742], ["O", "4c", 0.1734, 0.9818, 0.4955], ["O", "4c", 0.2426, 0.4826, 0.8827]], "relaxed_in": "r²SCAN+U (U = 2.5 eV on Fe)", "starting_structure": "a measured one from the Crystallography Open Database"}, "ground_state": {"method": "r²SCAN+U", "program": "dft", "energy_above_hull_meV_per_atom": 0, "magnetic_order": "antiferromagnetic"}, "notes_on_the_results": {"notes": ["Relaxing moves the nearest atoms: 12 O by up to 0.19 Å outwards; 4 H by 0.06 Å inwards.", "The crystal's gap in r²SCAN+U is 2.56 eV, and the vacancy leaves 1.0 empty states about 0.1 eV above the valence band. Further empty levels lie down to about 0.1 eV under the conduction band.", "If Na's charge in the crystal is +1, as was assumed, its vacancy leaves one hole. A U can hold it on single atoms, so relaxations were started with it on chosen atoms, and with none chosen. In the lowest, no single atom with a U takes up much of it. Of the three starts, two ended in that state. The start on 1 Fe at 6.1 Å ended with it on no single atom with a U, 0.03 eV higher. No start put a hole on an anion. Other placements may be lower.", "A learned potential (PET-OMat) gave DFT its first guess. It also pushed the atoms around this vacancy to look for other minima, and the lowest that it reached in that way led DFT to the same energy as another starting structure.", "The remaining notes are on the crystal's structure and ground state.", "The crystal's relaxation began in space group R-3m with 26 atoms in the primitive cell, and didn't keep that symmetry.", "In rougher runs, whose k-points may differ, another magnetic order lies only 0.6 meV per Fe above the one that is given, and has a gap in r²SCAN+U that is about 0.3 eV narrower.", "A non-collinear magnetic order, of which none was calculated, is likely to be lower."]}, "run_times": {"this_property": ["The learned potential PET-OMat, relaxations of a supercell with a vacancy (103 atoms, 1 defect position): 3.2 min on 16 vCPUs (AMD EPYC).", "r²SCAN+U relaxation in a fixed cell, 7 runs (8 k-points, spin-polarised): from 75 s to 7.4 min (both of those: 103 atoms, 8 steps) on 16 vCPUs (Intel Xeon), summing to 21 min.", "r²SCAN+U single point, 3 runs (spin-polarised): from 38 s (52 atoms, 32 k-points) to 1.9 min (103 atoms, 16 k-points) on 16 vCPUs (Intel Xeon), summing to 3.3 min.", "Together these used 7.3 vCPU-hours.", "Its runs, timed or not, include those on the perfect crystal, but not any shared ones behind its element's energy."]}}